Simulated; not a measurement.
{"formula": "SrCo2V2O8", "space_group": "I4_1cd", "property": "Bader charges", "method": {"name": "r²SCAN+U (U = 2.3 eV on Co and 1 eV on V), with Bader's analysis of the density", "program": "our DFT code", "known_error": "In our tests on over 100 crystals, our DFT code's and VASP's mean charges of an element differed by 0.01 e in the median, and by about 0.3 e at most, in perchlorates, where our DFT code's match a calculation with all the electrons."}, "notes": ["Sites are numbered by element in the order of the structure's list, and are given only where an element's atoms differ by 0.05 e or more.", "A Bader charge is not an oxidation state: in a salt it's usually smaller, and in an alloy it also counts how the atoms share the space.", "Our own script averages the atoms' charges, and gives any maximum of the density on a bond between two like atoms of a non-metal or metalloid to those atoms.", "The remaining notes are on the crystal's structure and ground state.", "In our tests on oxides, the gap in r²SCAN with a U missed measured ones by 0.5 eV on average, and was about as often too wide as too narrow.", "r²SCAN+U can choose the wrong magnetic order, or give one to a crystal that really has none."], "structure": {"cell": {"a": 12.256, "c": 8.457}, "sites": [["Sr", "8a", 0, 0, 0], ["Co", "16b", 0.1666, 0.1702, 0.2883], ["V", "16b", 0.0796, 0.2616, 0.9178], ["O", "16b", 0.0007, 0.173, 0.3197], ["O", "16b", 0.0035, 0.3554, 0.5076], ["O", "16b", 0.1559, 0.1831, 0.048], ["O", "16b", 0.1594, 0.332, 0.782]], "relaxed_in": "r²SCAN+U (U = 2.3 eV on Co and 1 eV on V)", "starting_structure": "a calculated one from the Materials Project"}, "values": {"mean_charges_e": {"Sr": 1.69, "Co": 1.47, "V": 2.26, "O": -1.14}, "charges_of_unlike_sites_e": {"O1": -1.09, "O2": -1.14, "O3": -1.17, "O4": -1.17}, "mean_basin_volumes_Å3": {"Sr": 17.2, "Co": 8.8, "V": 7.4, "O": 13.7}}, "ground_state": {"method": "r²SCAN+U", "program": "our DFT code", "energy_above_hull_meV_per_atom": 0, "magnetic_order": "antiferromagnetic"}, "run_times": {"this_property": ["Our DFT code, r²SCAN+U single point with Bader charges (52 atoms, 81 k-points, spin-polarised): 4.4 min on 16 vCPUs (AMD EPYC)."]}}